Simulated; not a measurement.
{"formula": "BaRu2P2", "space_group": "I4/mmm", "property": "Bader charges", "method": {"name": "r²SCAN, with Bader's analysis of the density", "program": "our DFT code", "known_error": "In our tests on over 100 crystals, our DFT code's and VASP's mean charges of an element differed by 0.01 e in the median, and by about 0.3 e at most, in perchlorates, where our DFT code's match a calculation with all the electrons."}, "notes": ["A Bader charge is not an oxidation state: in a salt it's usually smaller, and in an alloy it also counts how the atoms share the space.", "Our own script averages the atoms' charges, and gives any maximum of the density on a bond between two like atoms of a non-metal or metalloid to those atoms.", "Electrons between the atoms, as in an electride, count as an atom's unless the density has a maximum there."], "structure": {"cell": {"a": 4.035, "c": 12.238}, "sites": [["Ba", "2a", 0, 0, 0], ["Ru", "4d", 0, 0.5, 0.25], ["P", "4e", 0, 0, 0.3423]], "relaxed_in": "r²SCAN", "starting_structure": "a calculated one from the Materials Project"}, "values": {"mean_charges_e": {"Ba": 1.34, "Ru": -0.11, "P": -0.56}, "mean_basin_volumes_Å3": {"Ba": 25.9, "Ru": 17.1, "P": 19.8}}, "ground_state": {"method": "r²SCAN", "program": "our DFT code", "energy_above_hull_meV_per_atom": 0, "magnetic_order": "none"}, "run_times": {"this_property": ["Our DFT code, r²SCAN single point with Bader charges (5 atoms, 864 k-points): 10 s on 4 vCPUs (AMD EPYC)."]}}